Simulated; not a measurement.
{"formula": "Mn2HfSe6", "space_group": "C2/m", "property": "one free layer's structure and bands, and the energy to peel it off the crystal", "method": {"name": "r²SCAN+rVV10, with HSE06 for the gap that is marked so", "program": "dft", "known_error": "Layers with moments or a Hubbard U are all but untested against measurement, and in our tests of r²SCAN+rVV10 on others its exfoliation energies lay within the wide scatter of measurements for three crystals and 35% under the one measurement for a fourth, the gaps of 11 monolayers were on average a fifth narrower than tunnelling spectra give on a substrate (which itself narrows them), and the ionisation energies of three dichalcogenides were within 0.15 eV of the usual values on a substrate, so that with the narrow gaps their affinities came out 0.4 to 0.6 eV too large, while wide-gap BN's ionisation energy was 1.5 eV too small. Those tests were all without HSE06."}, "notes": ["Those differ slightly, which adds to the error of any difference between the runs, and can by itself fail a check.", "The gap is called direct or indirect in the zone of the layer's magnetic cell.", "X lies along the layer's a, and Y along its b.", "The layer's other figures leave out spin–orbit coupling.", "The free layer keeps the order of spins that it has within the crystal, and no other was tried.", "The shortest contact between the crystal's layers is Se–Se.", "The layer was relaxed with about 14 Å of vacuum between its images, keeping its symmetry, and wasn't tested for distortions or unstable vibrations. Its cell is converged to about 0.3% by its stress, with any steps made between relaxations in fixed cells.", "The space group and the ground state are the bulk crystal's, as are the sizes of the errors in the later notes, though their warnings about the method hold for the layer too.", "The remaining notes are on the crystal's structure and ground state.", "r²SCAN+rVV10 can choose the wrong magnetic order, or give one to a crystal that really has none."], "caution": "Some of these results are doubtful; see the notes after them.", "values": {"exfoliation_energy_meV_per_Å2": 19.8, "exfoliation_energy_meV_per_atom": 74, "layer_band_gap_eV": 0.29, "layer_gap_is_direct": false, "layer_least_direct_gap_eV": 0.48, "layer_valence_top_at": "Γ", "layer_conduction_bottom_at": "a point 0.5 of the way from Γ to X", "layer_band_gap_hse06_eV": 0.44, "layer_band_gap_with_spin_orbit_eV": 0.16, "layer_ionisation_energy_eV": 5.4, "layer_electron_affinity_eV": 5.12, "layer_magnetic_order": "antiferromagnetic", "layer_thickness_between_outermost_nuclei_Å": 3.13, "layer_strain_when_freed_percent": {"least": -0.3, "greatest": -0.2}, "layer_spacing_in_the_crystal_Å": 6.03, "shortest_contact_between_layers_Å": 3.66}, "structure": {"free_layer": {"layer_group_in_its_standard_setting": "c2/m11", "cell": {"a": 3.621, "b": 18.516, "gamma": 90.0}, "columns": ["element", "x", "y", "height_Å", "moment_within_its_sphere_μB"], "atoms": [["Mn", 0.0, 0.1661, -0.022, 3.22], ["Mn", 0.5, 0.6661, -0.022, -3.22], ["Mn", 0.0, 0.8339, 0.022, -3.22], ["Mn", 0.5, 0.3339, 0.022, 3.22], ["Hf", 0.0, 0.5, 0.0, 0.0], ["Hf", 0.5, 0.0, 0.0, 0.0], ["Se", 0.0, 0.9392, -1.565, 0.02], ["Se", 0.5, 0.4392, -1.565, -0.02], ["Se", 0.0, 0.6184, -1.509, 0.08], ["Se", 0.5, 0.1184, -1.509, -0.08], ["Se", 0.0, 0.2784, -1.338, -0.21], ["Se", 0.5, 0.7784, -1.338, 0.21], ["Se", 0.0, 0.7216, 1.338, 0.21], ["Se", 0.5, 0.2216, 1.338, -0.21], ["Se", 0.0, 0.3816, 1.509, -0.08], ["Se", 0.5, 0.8816, 1.509, 0.08], ["Se", 0.0, 0.0608, 1.565, -0.02], ["Se", 0.5, 0.5608, 1.565, 0.02]], "relaxed_in": "r²SCAN+rVV10"}, "bulk_crystal": {"cell": {"a": 13.764, "b": 3.631, "c": 8.472, "beta": 106.5}, "sites": [["Mn", "4i", 0.332, 0, 0.6701], ["Hf", "2a", 0, 0, 0], ["Se", "4i", 0.1503, 0, 0.521], ["Se", "4i", 0.1987, 0, 0.1457], ["Se", "4i", 0.478, 0, 0.2144]], "relaxed_in": "r²SCAN+rVV10", "starting_structure": "a calculated one from the Alexandria database"}}, "ground_state": {"method": "r²SCAN+rVV10", "program": "dft", "energy_above_hull_meV_per_atom": 26, "magnetic_order": "antiferromagnetic"}, "notes_on_the_results": {"notes": ["Where the edges lie is less sure than the gap, since other valleys may come close.", "In HSE06, by the DFT code, at the same positions and without spin–orbit coupling, the layer's gap is 0.44 eV. The crystal's gap in HSE06 is 0.34 eV.", "In the DFT code's r²SCAN+rVV10, the layer's gap is 0.16 eV with spin–orbit coupling and 0.29 eV without. The edges weren't searched for, so the gap with it may be narrower. The run with the coupling was started with the spins along the layer's normal.", "The cell given is the layer's magnetic one, with 2 times the area of its chemical cell.", "The remaining notes are on the crystal's structure and ground state.", "The ground state's band edges weren't searched for again with spin–orbit coupling, so its gap with that may be too wide.", "Calculated moments can open a gap as narrow as this crystal's in one that is really a metal, as r²SCAN's do in TaSe₂, though a real gap may also be wider."]}, "run_times": {"this_property": ["r²SCAN+rVV10 single point, 11 runs (18 atoms, spin-polarised): from 25 s (18 k-points, cell with vacuum) to 60 s (108 k-points) on 16 vCPUs (AMD EPYC), summing to 8.7 min.", "r²SCAN+rVV10 relaxation in a fixed cell, 4 runs (18 atoms, 18 k-points, spin-polarised, cell with vacuum, 4 steps): 38 to 44 s each on 16 vCPUs (AMD EPYC), summing to 2.7 min.", "r²SCAN+rVV10 single point with band energies, 5 runs (18 atoms, spin-polarised): from 36 s (10 k-points, bands at 13 k-points) to 97 s (18 k-points, bands at 58 k-points, cell with vacuum) on 16 vCPUs (AMD EPYC), summing to 6.1 min.", "HSE06 single point with band energies, 2 runs (18 atoms, 5 k-points, spin-polarised, cell with vacuum): 78 s (bands at 2 k-points) and 2.8 min (bands at 9 k-points) on 32 vCPUs (AMD EPYC).", "HSE06 single point with band energies, 3 runs (18 atoms, 24 k-points, spin-polarised): from 3.0 min (bands at 10 k-points) to 3.6 min (bands at 4 k-points) on 16 vCPUs (AMD EPYC), summing to 9.8 min.", "PBEsol+U single point, 12 runs (18 atoms, spin-polarised): from 17 s (12 k-points) to 49 s (4 k-points, cell with vacuum) on 4 vCPUs (AMD EPYC), summing to 6.2 min.", "PBEsol+U search for the lowest filling of the orbitals, 2 runs (18 atoms, spin-polarised, light settings): 41 s (12 k-points) and 91 s (4 k-points, cell with vacuum) on 4 vCPUs (AMD EPYC).", "HSE06 single point with band energies (18 atoms, 5 k-points, bands at 2 k-points, spin-polarised, cell with vacuum): 8.9 min on 32 vCPUs (AMD EPYC).", "HSE06 single point with band energies (18 atoms, 24 k-points, bands at 4 k-points, spin-polarised): 11 min on 16 vCPUs (AMD EPYC).", "r²SCAN+rVV10+SOC single point with band energies (18 atoms, 10 k-points, bands at 13 k-points): 10 min on 16 vCPUs (AMD EPYC).", "Together these used 21 vCPU-hours."]}}